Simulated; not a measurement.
{"formula": "MgNi7B3", "space_group": "I4_1/amd", "property": "relaxed structure and formation energy", "method": {"name": "r²SCAN", "program": "dft", "known_error": "On alloys and other crystals with few anions or none in our tests, it missed measured formation enthalpies by 0.05 eV per atom and volumes by 1.5% on average. Its competing phases and elements may have used any of our builds. Put on one zero, their energies agreed within 0.13 meV per atom in nine of ten, but about one magnetic run in fifty ended in another state."}, "notes": ["A learned potential took the relaxation's first steps, and DFT finished it. No distortion of lower symmetry was looked for, except any that an order of spins or orbitals brings, so the crystal may be unstable against one.", "The hull is built from a list of measured and predicted phases of these elements, in the same method. Most of those were relaxed by a learned potential and then loosely by DFT, which in a few left the potential's cell as it was.", "In our tests the cohesive energies of 22 transition metals missed by 0.4 eV per atom on average, and a compound carries its elements' errors in proportion.", "The states at the Fermi level are averaged over about 0.1 eV.", "A label such as Ni1 counts that element's sites, in the structure's order.", "The formation energy is relative to hcp Mg, ferromagnetic fcc Ni and α-rhombohedral B.", "Our list of phases has no other structure of this formula, so none was compared."], "structure": {"origin_choice": 2, "cell": {"a": 7.407, "c": 15.341}, "sites": [["Mg", "8e", 0, 0.25, 0.1612], ["Ni", "8c", 0, 0, 0], ["Ni", "16g", 0.1899, 0.4399, 0.875], ["Ni", "16h", 0, 0.0382, 0.726], ["Ni", "16h", 0, 0.0853, 0.4313], ["B", "8e", 0, 0.25, 0.8159], ["B", "16f", 0.2904, 0, 0]], "relaxed_in": "r²SCAN", "before_relaxation": {"source": "a calculated one from the Open Quantum Materials Database", "space_group": "I4_1/amd", "origin_choice": 2, "cell": {"a": 7.488, "c": 15.491}, "sites": [["Mg", "8e", 0, 0.25, 0.1607], ["Ni", "8c", 0, 0, 0], ["Ni", "16g", 0.1897, 0.4397, 0.875], ["Ni", "16h", 0, 0.0383, 0.7268], ["Ni", "16h", 0, 0.0849, 0.4313], ["B", "8e", 0, 0.25, 0.8164], ["B", "16f", 0.2898, 0, 0]]}}, "values": {"formation_energy_eV_per_atom": -0.323, "energy_above_hull_meV_per_atom": 0, "cohesive_energy_eV_per_atom": 5.13, "band_gap_eV": 0.0, "states_at_fermi_level_per_eV_per_atom": 0.51, "unenhanced_sommerfeld_coefficient_mJ_per_K2_per_mol_of_atoms": 1.21, "density_g_per_cm3": 7.38, "volume_Å3_per_atom": 9.56, "magnetic_order": "none", "dimensions_of_bonding": 3, "is_polar": false, "nearest_neighbours_Å": {"B–B": 1.81, "Ni–B": 1.98, "Mg–Ni": 2.5}, "neighbours": {"Mg": "12 Ni at 2.50 to 2.75 Å and 4 B at 2.77 Å", "Ni1": "4 B (2 at 2.11 and 2 at 2.15 Å) and 8 Ni (4 at 2.42 and 4 at 2.45 Å)", "Ni2": "4 B (2 at 2.10 and 2 at 2.19 Å), 10 Ni at 2.42 to 2.81 Å and 2 Mg at 2.75 Å", "Ni3": "3 B (2 at 1.98 and 1 at 2.09 Å), 9 Ni at 2.45 to 2.78 Å and 2 Mg at 2.63 and 2.75 Å", "Ni4": "2 B at 1.98 Å (103° apart), 9 Ni at 2.44 to 2.68 Å and 2 Mg at 2.50 and 2.71 Å", "B1": "1 B at 1.81 Å and 8 Ni (2 at 2.09, 2 at 2.11 and 4 at 2.19 Å)", "B2": "7 Ni (4 at 1.98, 2 at 2.10 and 1 at 2.15 Å) and 2 Mg at 2.77 Å"}, "lowest_mixture_of_other_formulas": [{"formula": "Mg2Ni21B6", "space_group": "Fm-3m", "share_of_atoms": 0.479, "formation_energy_eV_per_atom": -0.269, "structure_is_from": "Alexandria"}, {"formula": "MgNi3B2", "space_group": "P6_422", "share_of_atoms": 0.347, "formation_energy_eV_per_atom": -0.393, "structure_is_from": "the Materials Project"}, {"formula": "Ni2B", "space_group": "I4/mcm", "share_of_atoms": 0.174, "formation_energy_eV_per_atom": -0.288, "structure_is_from": "the Materials Project"}], "energy_above_that_mixture_meV_per_atom": -8}, "notes_on_the_results": {"notes": ["No lower state came from starting with parallel or opposed spins."]}, "run_times": {"relaxation_and_ground_state": ["The learned potential PET-OMat, first guess at the structure, which DFT may not use (44 atoms): 12 s on 4 vCPUs (AMD EPYC).", "r²SCAN single point (44 atoms, 3×3×3 k-mesh, spin-polarised): 45 s on 4 vCPUs (AMD EPYC).", "r²SCAN single point, 15 runs: from 10 s (44 atoms, 75 k-points, light settings) to 2.9 min (88 atoms, 64 k-points, spin-polarised, light settings) on 16 vCPUs (AMD EPYC), summing to 7.6 min.", "r²SCAN relaxation (44 atoms, 5×5×5 k-mesh, 6 steps): 29 s on 16 vCPUs (AMD EPYC).", "r²SCAN single point with band energies (44 atoms, 147 k-points, bands at 70 k-points): 44 s on 16 vCPUs (AMD EPYC).", "Together these used 2.4 vCPU-hours."]}}